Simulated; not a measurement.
{"formula": "Sr2PdAs2", "space_group": "C2/m", "property": "relaxed structure and formation energy", "method": {"name": "r²SCAN+rVV10", "program": "dft"}, "notes": ["A learned potential took the relaxation's first steps, and DFT finished it. No distortion of lower symmetry was looked for, except any that an order of spins or orbitals brings, so the crystal may be unstable against one.", "The hull is built from a list of measured and predicted phases of these elements, in the same method. Most of those were relaxed by a learned potential and then loosely by DFT, which in a few left the potential's cell as it was.", "In our tests the cohesive energies of 22 transition metals missed by 0.4 eV per atom on average, and a compound carries its elements' errors in proportion.", "The states at the Fermi level are averaged over about 0.1 eV.", "A label such as Sr1 counts that element's sites, in the structure's order.", "Our list of phases has no other structure of this formula, so none was compared."], "values": {"formation_energy_eV_per_atom": -1.121, "energy_above_hull_meV_per_atom": 45, "cohesive_energy_eV_per_atom": 4.01, "band_gap_eV": 0.0, "states_at_fermi_level_per_eV_per_atom": 0.43, "unenhanced_sommerfeld_coefficient_mJ_per_K2_per_mol_of_atoms": 1.02, "density_g_per_cm3": 5.63, "volume_Å3_per_atom": 25.47, "magnetic_order": "none", "dimensions_of_bonding": 3, "is_polar": false, "nearest_neighbours_Å": {"Pd–As": 2.45, "Sr–As": 3.16}, "neighbours": {"Sr1": "6 As (1 at 3.16, 3 at 3.29 and 2 at 3.41 Å) and 2 Pd at 3.26 Å [SrAs₆ trigonal prism]", "Sr2": "7 As at 3.19 to 3.34 Å and 4 Pd (2 at 3.28, 1 at 3.32 and 1 at 3.40 Å)", "Pd": "3 As (2 at 2.45 and 1 at 2.49 Å) [PdAs₃ trigonal plane]", "As1": "2 Pd at 2.45 Å, 1 As at 2.48 Å and 6 Sr at 3.29 to 3.34 Å", "As2": "1 Pd at 2.49 Å and 7 Sr at 3.16 to 3.41 Å"}, "shortest_distances_of_other_pairs_Å": {"Sr–Sr": 3.44}, "lowest_mixture_of_other_formulas": [{"formula": "SrPdAs", "space_group": "I4_1md", "share_of_atoms": 0.6, "formation_energy_eV_per_atom": -1.079, "structure_is_from": "OQMD"}, {"formula": "SrAs", "space_group": "P-62m", "share_of_atoms": 0.4, "formation_energy_eV_per_atom": -1.297, "structure_is_from": "the Materials Project"}], "energy_above_that_mixture_meV_per_atom": 45}, "structure": {"cell": {"a": 11.542, "b": 4.215, "c": 11.222, "beta": 111.1}, "sites": [["Sr", "4i", 0.0846, 0, 0.4013], ["Sr", "4i", 0.3037, 0, 0.8575], ["Pd", "4i", 0.4247, 0, 0.1825], ["As", "4i", 0.0419, 0, 0.9125], ["As", "4i", 0.3409, 0, 0.3582]], "relaxed_in": "r²SCAN+rVV10", "before_relaxation": {"source": "a calculated one from the Alexandria database", "space_group": "C2/m", "cell": {"a": 11.698, "b": 4.257, "c": 11.352, "beta": 111.06}, "sites": [["Sr", "4i", 0.0856, 0, 0.4009], ["Sr", "4i", 0.3033, 0, 0.8571], ["Pd", "4i", 0.425, 0, 0.1838], ["As", "4i", 0.0419, 0, 0.9124], ["As", "4i", 0.3421, 0, 0.359]]}}, "notes_on_the_results": {"notes": ["Through its 6 As, Sr1 shares faces with 2 Sr, edges with 9 Sr and 2 Pd, and corners with 10 Sr (Sr–As–Sr 134 to 163°) and 3 Pd. Through its 7 As, Sr2 shares faces with 4 Sr, edges with 7 Sr and 4 Pd, and corners with 10 Sr and 4 Pd. Through its 3 As, Pd shares edges with 6 Sr, and corners with 7 Sr and 2 Pd (Pd–As–Pd 118°).", "The formation energy is relative to fcc Sr (ferromagnetic in r²SCAN+rVV10, unlike the real metal; the moments lower that metal by about 8 meV per Sr atom), fcc Pd (ferromagnetic in r²SCAN+rVV10, unlike the real metal; the moments lower that metal by about 10 meV per Pd atom) and grey As.", "No lower state came from starting with parallel or opposed spins."], "on_the_method": {"known_error": "On compounds with a large volume per atom in our tests, it missed measured formation enthalpies by 0.06 eV per atom and volumes by 1.7% on average. Its competing phases and elements may have used any of our builds. Put on one zero, their energies agreed within 0.13 meV per atom in nine of ten, but about one magnetic run in fifty ended in another state."}}, "run_times": {"relaxation_and_ground_state": ["The learned potential PET-MAD, first guess at the structure, which DFT may not use (10 atoms): 15 s on 4 vCPUs (AMD EPYC).", "r²SCAN+rVV10 single point, 2 runs (10 atoms): 15 s (40 k-points, spin-polarised) and 15 s (144 k-points, light settings) on 4 vCPUs (AMD EPYC).", "r²SCAN+rVV10 single point, 10 runs: from 8 s (10 atoms, 162 k-points, light settings) to 25 s (20 atoms, 98 k-points, spin-polarised, light settings) on 16 vCPUs (AMD EPYC), summing to 2.4 min.", "r²SCAN+rVV10 relaxation (10 atoms, 180 k-points, 5 steps): 13 s on 16 vCPUs (AMD EPYC).", "r²SCAN+rVV10 single point with band energies (10 atoms, 180 k-points, bands at 277 k-points): 23 s on 16 vCPUs (AMD EPYC).", "Together these used 51 vCPU-minutes."]}}